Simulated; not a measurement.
{"formula": "Y2Co2Te", "space_group": "P6_3/mmc", "property": "magnetocrystalline anisotropy and orbital moments", "method": {"name": "r²SCAN with spin–orbit coupling, in the projected form, by second variation, summed by tetrahedra", "program": "dft", "known_error": "On 20 ferromagnetic metals in our tests, given their measured structures and orders, it had the measured easy direction for 16 and the anisotropy constant within a factor of two for 10, but another order can reverse its sign. r²SCAN has no unique form for spins that can tilt. On 60 random magnets with small cells, in the DFT code but with smearing, older PAW data and coarser k-meshes, the spin–orbit part in its multicollinear form, which we trust less, differed from the projected form's by a median of 21%, and had the other sign for 6. In the projected form, second variation came within 10% of self-consistent runs for 56 of the 58 of those that had both."}, "notes": ["The anisotropy is for 0 K, and includes the dipolar energy. We haven't tested the orbital moments against measurements.", "The remaining notes are on the crystal's structure and ground state.", "r²SCAN can give a metal moments that are too large, or that the real one lacks, and can choose the wrong order."], "caution": "The crystal's structure or ground state is in some doubt; see the notes after the results.", "values": {"anisotropy_constant_MJ_per_m3": -0.011, "anisotropy_energy_meV_per_magnetic_atom": -0.004, "easy_plane_at_right_angles_to": "c", "direction_is_clear_of_the_k_point_error": false, "orbital_moments_μB": {"spins along c": {"Y": -0.003, "Co": 0.069}, "spins along a": {"Y": -0.003, "Co": 0.068}}}, "structure": {"cell": {"a": 3.988, "c": 16.23}, "sites": [["Y", "4e", 0, 0, 0.1169], ["Co", "4f", "1/3", "2/3", 0.5055], ["Te", "2c", "1/3", "2/3", 0.25]], "relaxed_in": "r²SCAN", "starting_structure": "a calculated one, made by putting other elements into a structure from the Materials Project or the Crystallography Open Database and relaxing it with the learned potential PET-OMat"}, "ground_state": {"method": "r²SCAN", "program": "dft", "energy_above_hull_meV_per_atom": 0, "magnetic_order": "antiferromagnetic", "kind_of_order_is_decided_in_this_method": false}, "notes_on_the_results": {"notes": ["In the calculated order, spins are parallel out to 6.91 Å, and opposed in all of the Co–Co pairs at 7.94 Å and in none at 7.98 Å. The real crystal's pattern can be another.", "Spin–orbit coupling is added to the collinear state by second variation. In r²SCAN the spin moments within atomic spheres are Y ±0.14, Co ±1.68 μB.", "The spins come out lying in the plane at right angles to c. Along c they cost 0.0040 meV per magnetic atom more, so K = −0.0115 MJ/m³, to within about 0.0308 from the k-points and how they are summed. K is too near its error, so which direction is easier isn't settled.", "In meV per magnetic atom, the energy along a less that along c is made of +0.040 from spin–orbit coupling in second variation with smearing, −0.001 from removing the smearing and −0.044 from the dipolar fields between the atoms (without a sample's shape). Half the change in each element's spin–orbit energy is Y −0.024, Co +0.070, Te −0.006. That splits what two elements cause together equally between them, and would add up to the first part if second order were exact.", "Orbital moments are means over a site's atoms, projected on orthogonalised (Löwdin) atomic orbitals, in second variation, and positive where parallel to the atom's spin.", "The dipolar part is summed over the spin density of the run without spin–orbit coupling. It leaves out each atom's field on itself, taking an atom to be all the points that lie nearest to it. With touching spheres as the atoms, it would be −0.046 meV per magnetic atom, in place of −0.044.", "In its projected form, r²SCAN sees the spin density only along the direction that is being tested, so a tilt of the spins away from that direction has no exchange field.", "The finest k-mesh has 2,400 points. The directions' energies are summed on it by tetrahedra, which have no smearing but converge more slowly with the k-mesh. The density, the spin and orbital moments and the elements' shares have a Gaussian smearing of 0.1 eV. The PAW data and the cutoff, of 561 eV, are the defaults of the DFT code.", "The remaining notes are on the crystal's structure and ground state.", "The magnetic order is undecided, since the lowest states are too close to rank with confidence."]}, "run_times": {"this_property": ["r²SCAN single point (10 atoms, 300 k-points, spin-polarised): 35 s on 4 vCPUs (Intel Xeon).", "NumPy and SciPy, dipolar sum over the spin density: 6 s on 4 vCPUs (Intel Xeon).", "r²SCAN single point with force-theorem magnetic anisotropy, continued from the converged state (10 atoms, 300 k-points, 2,400-point k-mesh for the non-self-consistent bands, spin-polarised): 4.7 min on 4 vCPUs (Intel Xeon).", "Together these used 22 vCPU-minutes."]}}